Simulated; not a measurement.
{"series": "A radical breaks one of a surface atom's bonds (the etchant: H; the surface: Si(111), with one H on each top Si atom; the site: 1; the atom's end groups at first: H; the atom that the radical attacks: the reacting one; the kind of bond: one to the solid; the earlier steps' gas: H₂)", "what_changes": "the number of earlier steps on that atom", "about": "These values are gathered from the members' own records, and the series may have further members that aren't given here. A pair of members is compared in the methods that have both. The methods disagree on it if two put it in opposite orders, each by more than any stated margin, and it's otherwise too close to tell if one is within that margin. Signs are counted likewise. A percentage is null where the mean size is within the margin. Agreement between methods doesn't show that they're right.", "quantities": [{"quantity": "the largest rise on the whole way from the reactants to the products, any desorption included, in eV", "methods_and_checks": [{"for": ["0, (*Si)₃SiH, bond to *Si (a back bond)", "1, (*Si)₂SiH₂, bond to *Si (a back bond)"], "about": "Plane-wave PAW DFT on slabs in the DFT code, with no zero-point terms. A learned potential proposed the structures, r²SCAN+rVV10 converged them, and any other method is a single point on those. For five abstractions of H from silanes and germane by H or Br atoms in the gas, whose measured activation energies are 0.03 to 0.22 eV, r²SCAN+rVV10 and HSE06-D3(BJ) gave no barrier, and CCSD(T) on r²SCAN+rVV10's paths was 67% too low, so all missed our mark. The highest step of one atom's removal didn't predict the measured activation energies of eight whole etches of Si and SiO₂, and missed our mark. Three of those, all by halogens or their atoms, had a stage for which no path to a stable product was found, and the other five were off by 0.8 eV on average (about 80%). RPBE has no dispersion term, so can put a state that dispersion binds, as it does a large adsorbed molecule, far too high. The methods' agreement is therefore also counted without it. A value “on a cluster” is a hybrid's on the slab, corrected to the named method on a cluster that is cut from it, and so isn't independent of that hybrid's."}, {"for": ["2, (*Si)SiH₃, bond to *Si (a back bond)"], "about": "Plane-wave PAW DFT on slabs in the DFT code, with no zero-point terms. A learned potential proposed the structures, r²SCAN+rVV10 converged them, and any other method is a single point on those. For five abstractions of H from silanes and germane by H or Br atoms in the gas, whose measured activation energies are 0.03 to 0.22 eV, r²SCAN+rVV10 and HSE06-D3(BJ) gave no barrier, and CCSD(T) on r²SCAN+rVV10's paths was 67% too low, so all missed our mark. The highest step of one atom's removal didn't predict the measured activation energies of eight whole etches of Si and SiO₂, and missed our mark. Three of those, all by halogens or their atoms, had a stage for which no path to a stable product was found, and the other five were off by 0.8 eV on average (about 80%). RPBE has no dispersion term, so can put a state that dispersion binds, as it does a large adsorbed molecule, far too high. The methods' agreement is therefore also counted without it."}], "members": [{"member": "0, (*Si)₃SiH, bond to *Si (a back bond)", "note": "No saddle was found. Its own record lists a doubt. A search for the etchant's first reaction there has a record of its own. Its path was found by leading the etchant in along one line, and a free one may react elsewhere first.", "r²SCAN+rVV10": 0.0}, {"member": "1, (*Si)₂SiH₂, bond to *Si (a back bond)", "note": "No saddle was found. Its own record lists a doubt.", "r²SCAN+rVV10": 0.0}, {"member": "2, (*Si)SiH₃, bond to *Si (a back bond)", "note": "No saddle was found. Its own record lists a doubt. Earlier steps left its group in a pit, and the value includes the relief of any strain there.", "r²SCAN+rVV10": 0.21, "HSE06-D3(BJ)": 0.32, "rev-vdW-DF2": 0.24, "RPBE": 0.0}]}, {"quantity": "the reaction energy, in eV", "methods_and_checks": [{"for": ["0, (*Si)₃SiH, bond to *Si (a back bond)", "1, (*Si)₂SiH₂, bond to *Si (a back bond)"], "about": "Plane-wave PAW DFT on slabs in the DFT code, with no zero-point terms. A learned potential proposed the structures, r²SCAN+rVV10 converged them, and any other method is a single point on those. For five abstractions of H from silanes and germane by H or Br atoms in the gas, whose measured activation energies are 0.03 to 0.22 eV, r²SCAN+rVV10 and HSE06-D3(BJ) gave no barrier, and CCSD(T) on r²SCAN+rVV10's paths was 67% too low, so all missed our mark. The highest step of one atom's removal didn't predict the measured activation energies of eight whole etches of Si and SiO₂, and missed our mark. Three of those, all by halogens or their atoms, had a stage for which no path to a stable product was found, and the other five were off by 0.8 eV on average (about 80%). RPBE has no dispersion term, so can put a state that dispersion binds, as it does a large adsorbed molecule, far too high. The methods' agreement is therefore also counted without it. A value “on a cluster” is a hybrid's on the slab, corrected to the named method on a cluster that is cut from it, and so isn't independent of that hybrid's."}, {"for": ["2, (*Si)SiH₃, bond to *Si (a back bond)"], "about": "Plane-wave PAW DFT on slabs in the DFT code, with no zero-point terms. A learned potential proposed the structures, r²SCAN+rVV10 converged them, and any other method is a single point on those. For five abstractions of H from silanes and germane by H or Br atoms in the gas, whose measured activation energies are 0.03 to 0.22 eV, r²SCAN+rVV10 and HSE06-D3(BJ) gave no barrier, and CCSD(T) on r²SCAN+rVV10's paths was 67% too low, so all missed our mark. The highest step of one atom's removal didn't predict the measured activation energies of eight whole etches of Si and SiO₂, and missed our mark. Three of those, all by halogens or their atoms, had a stage for which no path to a stable product was found, and the other five were off by 0.8 eV on average (about 80%). RPBE has no dispersion term, so can put a state that dispersion binds, as it does a large adsorbed molecule, far too high. The methods' agreement is therefore also counted without it."}], "members": [{"member": "0, (*Si)₃SiH, bond to *Si (a back bond)", "note": "Its own record lists a doubt. A search for the etchant's first reaction there has a record of its own.", "r²SCAN+rVV10": -0.81, "CCSD(T) on a cluster": -0.71, "HSE06-D3(BJ)": -0.75, "rev-vdW-DF2": -0.91, "RPBE": -0.67, "ωB97M-V on a cluster": -0.78}, {"member": "1, (*Si)₂SiH₂, bond to *Si (a back bond)", "note": "Its own record lists a doubt.", "r²SCAN+rVV10": -1.27, "CCSD(T) on a cluster": -1.23, "HSE06-D3(BJ)": -1.2, "rev-vdW-DF2": -1.36, "RPBE": -1.16, "ωB97M-V on a cluster": -1.27}, {"member": "2, (*Si)SiH₃, bond to *Si (a back bond)", "note": "Its own record lists a doubt. Earlier steps left its group in a pit, and the value includes the relief of any strain there.", "r²SCAN+rVV10": -1.75, "HSE06-D3(BJ)": -1.52, "rev-vdW-DF2": -1.81, "RPBE": -2.26}], "agreement": {"margin": 0.03, "all methods but CCSD(T) on a cluster and RPBE and ωB97M-V on a cluster": {"on_each_member's_sign": {"agree": 3, "disagree": 0}, "on_each_pair's_order": {"agree": 3, "disagree": 0}}, "all methods": {"on_each_member's_sign": {"agree": 3, "disagree": 0}, "on_each_pair's_order": {"agree": 3, "disagree": 0}}, "HSE06-D3(BJ) against r²SCAN+rVV10": {"on_each_member's_sign": {"agree": 3, "disagree": 0}, "on_each_pair's_order": {"agree": 3, "disagree": 0}, "mean_difference": 0.12, "mean_absolute_difference_as_percent_of_the_mean_size": 9.4, "mean_absolute_difference_in_changes_between_members_as_percent_of_their_mean_size": 18.1}, "rev-vdW-DF2 against r²SCAN+rVV10": {"on_each_member's_sign": {"agree": 3, "disagree": 0}, "on_each_pair's_order": {"agree": 3, "disagree": 0}, "mean_difference": -0.0833, "mean_absolute_difference_as_percent_of_the_mean_size": 6.5, "mean_absolute_difference_in_changes_between_members_as_percent_of_their_mean_size": 4.3}, "RPBE against r²SCAN+rVV10": {"on_each_member's_sign": {"agree": 3, "disagree": 0}, "on_each_pair's_order": {"agree": 3, "disagree": 0}, "mean_difference": -0.0867, "mean_absolute_difference_as_percent_of_the_mean_size": 19.8, "mean_absolute_difference_in_changes_between_members_as_percent_of_their_mean_size": 69.1}, "CCSD(T) on a cluster against r²SCAN+rVV10": {"on_each_member's_sign": {"agree": 2, "disagree": 0}, "on_each_pair's_order": {"agree": 1, "disagree": 0}, "mean_difference": 0.07, "mean_absolute_difference_as_percent_of_the_mean_size": 6.7, "mean_absolute_difference_in_changes_between_members_as_percent_of_their_mean_size": 13.0}, "ωB97M-V on a cluster against r²SCAN+rVV10": {"on_each_member's_sign": {"agree": 2, "disagree": 0}, "on_each_pair's_order": {"agree": 1, "disagree": 0}, "mean_difference": 0.015, "mean_absolute_difference_as_percent_of_the_mean_size": 1.4, "mean_absolute_difference_in_changes_between_members_as_percent_of_their_mean_size": 6.5}}}]}